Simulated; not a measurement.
{"formula": "Sc4GaC2Sb", "space_group": "P-6m2", "property": "Mössbauer parameters", "of": {"nucleus": "121Sb"}, "method": {"name": "r²SCAN", "program": "dft", "known_error": "In our tests its isomer shifts missed 16 measured ones by 0.5 mm/s on average, and its quadrupole couplings missed 83 measured ones of various elements, three of them Sb's, by 10% in the median."}, "notes": ["The parameters are for atoms at rest. Velocities are for the γ ray of 37.13 keV. The coupling is eQVzz, for the ground level's tabulated quadrupole moment Q of −543 mb (Stone, IAEA, INDC(NDS)-0833, 2021).", "The isomer shift is against InSb, from the density at the nucleus by a straight line that is fitted to the measured shifts of 16 sites. In our tests that line put InSb itself at +0.47 mm/s, and not at zero. How well it ranks similar crystals hasn't been tested.", "Spin–orbit coupling is left out, which can move the gradients at and beside Sb. In our tests it moved some heavy elements' by next to nothing, and Bi's in Bi₂Se₃ by over half."], "structure": {"cell": {"a": 3.364, "c": 14.364}, "sites": [["Sc", "2g", 0, 0, 0.3307], ["Sc", "2h", "1/3", "2/3", 0.161], ["Ga", "1a", 0, 0, 0], ["C", "2i", "2/3", "1/3", 0.2504], ["Sb", "1d", "1/3", "2/3", 0.5]], "relaxed_in": "r²SCAN", "starting_structure": "a calculated one from the Open Quantum Materials Database"}, "values": {"sites": {"Sb": {"isomer_shift_mm_per_s": -0.86, "quadrupole_coupling_mm_per_s": 15.94, "Vzz_1e21_V_per_m2": -36.4, "asymmetry": 0, "Vzz_axis": "along c"}}}, "ground_state": {"method": "r²SCAN", "program": "dft", "energy_above_hull_meV_per_atom": 33, "magnetic_order": "none"}, "notes_on_the_results": {"notes": ["By Löwdin's projections, Sb's valence shell holds 1.70 s and 3.66 p electrons, of which the p orbital along the axis of Vzz holds 1.48 electrons, and the two across it 1.09 each on average. These counts move charge from anions to cations, so they compare only between sites with like neighbours, and to about 0.03 electron. In our tests such counts followed large changes of a gradient, but not always those of about 10%. In a few test crystals an s electron was worth about −19 mm/s of shift, and a p electron +1."]}, "run_times": {"this_property": ["r²SCAN single point with electric field gradients (8 atoms, 3,456 k-points): 16 s on 16 vCPUs (AMD EPYC).", "r²SCAN single point with electric field gradients (8 atoms, 1,805 k-points): 22 s on 4 vCPUs (AMD EPYC).", "r²SCAN single point (8 atoms, 900 k-points): 24 s on 4 vCPUs (AMD EPYC).", "Together these used 7.3 vCPU-minutes."]}}